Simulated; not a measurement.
{"property": "adsorption energy", "adsorbate": "Ru(EtCp)(dmpd)", "adsorbate_name": "(2,4-dimethylpentadienyl)(ethylcyclopentadienyl)ruthenium", "adsorbate_formula": "C14H20Ru", "surface": "bare β-Mo₂N(001)", "series": ["Adsorption of compounds of Ru on bare β-Mo₂N(001), changing the ligands"], "definition": "The energy of the slab with one adsorbate, less those of the relaxed clean slab and the free adsorbate, so that a negative one means binding. It has no zero-point, thermal or spin–orbit term.", "method": "Plane-wave PAW DFT, with a dipole correction and Gaussian smearing of 0.2 eV, extrapolated to none. r²SCAN+rVV10 relaxed the slabs at a cutoff of 570 eV with a shifted 2×2 mesh, and their energies are single points with a Γ-centred 3×3 mesh. rev-vdW-DF2 and vdW-DF2 each relaxed the lowest structure and its references again, with no search of its own (so a looser form may be lower in it) and with the slab scaled to its own lattice, at 510 eV (570 for vdW-DF2). The free adsorbate is in a box, at Γ with 0.01 eV of smearing, relaxed from a conformer that the learned potential OrbMol chose. The DFT code's cutoffs are the middle of a smooth edge, and its single points have its search for lower electronic states. The slab's runs have no spin, though r²SCAN+rVV10 would lower the clean one's free energy at this smearing by 0.04 eV by making it magnetic, which is probably an artefact.", "slab": "The slab was cut from the bulk crystal, with 4 atomic layers. The lowest 2 are held at the bulk's places. The best arrangements from annealing with the learned potential PET-MAD-S were at most 0.01 eV lower in DFT. Its cell has 64 Mo and 32 N, and one adsorbate on one side, which is 0.69 per nm².", "search": "The learned potential PET-MAD with D3 and another learned potential proposed poses from 240 starts and 48 further moves. DFT took a few steps in 14 trials, and went on to relax 2. The search was for the whole molecule, and didn't look for its reactions, whose products may lie much lower. A further search with PET-MAD, from 80 more starts, let the molecule's ligands slip on its metal, and DFT's trials include its best whole poses. Starts were put in contact, so a barrier may lie between the gas and a structure here.", "known_errors": "Against 5 measured energies of small molecules on RuO₂, IrO₂ and TiN, r²SCAN+rVV10 failed our check. It missed them by 0.47 eV on average (41% of their mean), mostly binding too strongly. The other methods' errors in the energies were 31% in rev-vdW-DF2, 17% in vdW-DF2 and 36% in RPBE. None of those adsorbates had Ru. Against the RPA on its own structures, on Cu, Ru, Mo and TiN, r²SCAN+rVV10 bound molecules more strongly by 0.42 eV on average (44%, in 38 cases), and atoms and radicals by 0.45 eV (12%, in 17). rev-vdW-DF2 did so by 21% and 13%. In 70 random cases, two searches that were at least as thorough as this one differed by over 0.05 eV in five (by up to 1.2 eV, or about 50%), and in a sixth only one of them found a minimum with the molecule whole. So a lower structure is missed in a few per cent or more. In 25 cases, 1.3 to 2 times the area moved the energy by 0.02 eV on average (1%), and 0.19 at most. On ten metallic faces two more held layers moved CO's and O's energies by 0.06 eV on average (2%), and by 0.13 at most.", "notes": ["A ligand has slipped or loosened, so that 4 of the molecule's 10 Ru–C bonds are still near a normal length.", "The energies here count from a higher, metastable form."], "doubts": ["Some of these results are doubtful; see the notes after them."], "adsorption_energy_eV": {"r²SCAN+rVV10": -3.81, "rev-vdW-DF2": -3.31, "vdW-DF2": -2.47}, "agreement": "The 3 functionals agree on the sign. They span 1.34 eV, or 35% of r²SCAN+rVV10's value.", "in_r²SCAN+rVV10": {"geometry": {"about": "A bond here is a distance within 0.4 Å of the sum of two covalent radii, or 0.3 Å with H.", "binding": "Its Ru is bonded to 5 Mo of the surface; 7 of its C are each bonded to 1 Mo of the surface. Within the adsorbate 6 Ru–C bonds opened.", "bonds_to_the_surface": {"adsorbate Ru (which had bonds to 10 C) to surface Mo (which had 2 N among its neighbours)": {"ang": [2.51, 2.71], "bond_index_ICOBI": [0.67, 0.51]}, "adsorbate Ru (which had bonds to 10 C) to surface Mo (which had 3 N among its neighbours)": {"ang": [2.52, 2.67, 3.29], "bond_index_ICOBI": [0.56, 0.37, 0.1]}, "adsorbate C (which had bonds to 1 C, 2 H and 1 Ru) to surface Mo (which had 3 N among its neighbours)": {"ang": [2.27, 2.52], "bond_index_ICOBI": [0.49, 0.28]}, "adsorbate C (which had bonds to 2 C, 1 H and 1 Ru) to surface Mo (which had 2 N among its neighbours)": {"ang": [2.28, 2.42], "bond_index_ICOBI": [0.46, 0.37]}, "adsorbate C (which had bonds to 2 C, 1 H and 1 Ru) to surface Mo (which had 3 N among its neighbours)": {"ang": [2.4, 2.47], "bond_index_ICOBI": [0.36, 0.27]}, "adsorbate C (which had bonds to 3 C and 1 Ru) to surface Mo (which had 3 N among its neighbours)": {"ang": [2.56], "bond_index_ICOBI": [0.23]}}, "height_of_its_lowest_Ru_over_the_outermost_Mo_and_N_ang": 1.39, "its_most_changed_bonds_free_and_adsorbed_ang": {"Ru–C": [[2.155, 4.456], [2.251, 4.358], [2.242, 3.903], [2.153, 3.685]], "C–C": [[1.428, 1.497], [1.43, 1.374], [1.427, 1.473], [1.422, 1.467]], "C–H": [[1.094, 1.119], [1.081, 1.096], [1.079, 1.088], [1.091, 1.1]]}, "largest_move_in_the_slab_but_for_H_ang": {"N": 0.33}, "shortest_distance_to_its_periodic_images_ang": 1.95}, "parts_of_the_energy_eV": {"straining_the_slab": 1.2, "straining_the_adsorbate": 7.7, "between_its_periodic_images_without_the_slab": -0.02, "joining_the_two_in_those_shapes": -12.69}, "rVV10's_term_within_the_whole_eV": -1.48, "bader_charges_e": {"net_on_the_adsorbate's_atoms": -1.66, "at_its_closest_bonds_before_and_after": {"surface Mo (which had 2 N among its neighbours)": [0.62, 0.92], "adsorbate C (which had bonds to 2 C, 1 H and 1 Ru)": [-0.12, -0.22], "adsorbate C (which had bonds to 1 C, 2 H and 1 Ru)": [-0.11, -0.24], "adsorbate C (which had bonds to 3 C and 1 Ru)": [-0.08, -0.13]}}, "dipole_of_the_free_adsorbate_debye": 1.55, "work_function_clean_and_covered_eV": [3.79, 3.33], "d_band_centre_of_the_clean_site_from_the_fermi_level_eV": {"Mo": -0.34}, "other_relaxed_structures": [{"binding": "Its Ru is bonded to 1 Mo and 1 N of the surface; 3 of its C are each bonded to 2 Mo of the surface; 4 of its C are each bonded to 1 Mo of the surface; 3 of its H are each bonded to 1 Mo of the surface. Within the adsorbate 4 Ru–C bonds opened.", "closest_bonds": ["adsorbate Ru (which had bonds to 10 C) to surface Mo (which had 3 N among its neighbours), 2.78 Å", "adsorbate Ru (which had bonds to 10 C) to surface N (which had bonds to 5 Mo), 2.02 Å"], "energy_from_the_same_zero_eV": -3.08}], "structure": {"about": "In Å, from the slab's nearest atom, with z along the outward normal.", "cell_ang": [[12.014, 0.0, 0.0], [0.0, 12.014, 0.0], [0.0, 0.0, 30.0]], "adsorbate": ["Ru 4.71 1.61 1.51", "C 2.36 1.68 2.98", "C 1.01 1.71 2.75", "C 0.08 0.56 2.93", "C -0.75 0.60 4.22", "C 0.63 3.00 2.19", "C 1.88 3.76 2.05", "C 2.97 2.93 2.53", "H 2.90 0.84 3.42", "H -0.66 0.56 2.10", "H 0.64 -0.38 2.90", "H -1.31 1.53 4.30", "H -0.09 0.52 5.09", "H -1.46 -0.23 4.26", "H -0.27 3.51 2.52", "H 1.90 4.83 2.21", "H 3.79 3.42 3.04", "C 8.98 2.60 2.28", "C 7.82 3.43 2.28", "C 8.03 4.87 2.71", "C 6.43 2.98 2.46", "C 5.97 1.71 3.11", "C 5.55 1.77 4.56", "C 6.28 0.42 2.51", "H 9.86 3.05 2.73", "H 8.87 1.55 2.50", "H 9.00 5.27 2.37", "H 8.04 4.91 3.81", "H 7.23 5.54 2.37", "H 5.85 3.82 2.85", "H 4.95 2.66 4.77", "H 6.43 1.81 5.21", "H 4.97 0.89 4.84", "H 7.27 0.28 2.06", "H 5.99 -0.45 3.10"], "nearest_atoms_of_the_slab": ["Mo 0.00 0.00 0.00", "Mo 9.09 3.15 0.07", "Mo 0.19 3.06 -0.05", "Mo 3.13 3.22 0.08", "Mo 6.17 3.06 0.06", "Mo 5.94 -0.03 0.04", "N 7.64 1.52 -0.02", "Mo 9.09 6.07 -0.09", "N 10.62 4.61 0.31", "Mo 6.08 6.10 -0.01", "Mo 3.09 0.11 -0.06", "N 1.59 1.52 0.00", "N -1.45 -1.50 0.33", "Mo 9.09 0.06 -0.15", "Mo 3.08 6.11 -0.12", "N 7.59 7.57 0.31", "N 4.60 4.70 0.31", "Mo 0.06 6.10 -0.02", "Mo 4.57 1.51 -1.77", "N 4.55 -1.55 0.30", "N 1.56 7.57 0.32"]}}, "as_the_other_functionals_relaxed_it": {"rev-vdW-DF2": {"lattice_longer_by_percent": 0.3, "binding": "Its Ru is bonded to 5 Mo of the surface; 7 of its C are each bonded to 1 Mo of the surface. Within the adsorbate 5 Ru–C bonds opened.", "bond_from_its_Ru_to_Mo_ang": 2.54}, "vdW-DF2": {"lattice_longer_by_percent": 2.9, "binding": "Its Ru is bonded to 4 Mo of the surface; 3 of its C are each bonded to 1 Mo of the surface. Within the adsorbate 6 Ru–C bonds opened.", "bond_from_its_Ru_to_Mo_ang": 2.47}}, "orbital_levels_from_the_vacuum_eV": {"about": "An empty level within 1.2 eV of the vacuum is left out.", "r²SCAN+rVV10": {"free_adsorbate": {"highest_filled": -4.58}}}, "notes_on_the_results": {"doubts": ["It counts as whole, but has 6 Ru–C bonds stretched by over 18%, and so has gone part of the way to a reaction."]}, "runs_below": "They are those on the slab with its adsorbate, and any that ran out of memory. The references' had like inputs, and are left out with their warnings. The first steps were stopped after six on purpose, which the DFT code can call a failure.", "run_times": ["run in the DFT code that needed more memory: 68 s on 8 vCPUs (AMD EPYC).", "relaxations with a learned potential, and not DFT (131 atoms): 43 s on one shared H100.", "search for poses with the learned potential PET-MAD-S 1.6.0 and D3, 2 runs (131 atoms): 1,563 to 1,773 s each on 16 vCPUs (AMD EPYC, Intel Xeon).", "r²SCAN+rVV10 first steps from several poses in the DFT code, 4 runs (131 atoms): 704 to 4,047 s each on 8 vCPUs (AMD EPYC, Intel Xeon).", "r²SCAN+rVV10 relaxation, 3 runs (131 atoms): 1,629 to 3,464 s each on 8 vCPUs (AMD EPYC, Intel Xeon).", "r²SCAN+rVV10 single point, 2 runs (131 atoms): 572 to 716 s each on 16 vCPUs (AMD EPYC).", "rev-vdW-DF2 relaxation (131 atoms): 828 s on 8 vCPUs (Intel Xeon).", "rev-vdW-DF2 single point (131 atoms): 255 s on 16 vCPUs (Intel Xeon).", "vdW-DF2 relaxation (131 atoms): 2,431 s on 8 vCPUs (Intel Xeon).", "vdW-DF2 single point (131 atoms): 147 s on 16 vCPUs (AMD EPYC)."]}